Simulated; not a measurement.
{"formula": "BaNi2As2", "space_group": "I4/mmm", "property": "band gap", "method": {"name": "HSE06, without phonons or spin–orbit coupling", "program": "dft", "known_error": "In our tests HSE06 closed several narrow gaps, of up to 0.3 eV, and an optical one of 0.75 eV. A zero can also be false where the real crystal has a lower symmetry."}, "structure": {"cell": {"a": 4.098, "c": 11.97}, "sites": [["Ba", "2a", 0, 0, 0], ["Ni", "4d", 0, 0.5, 0.25], ["As", "4e", 0, 0, 0.3438]], "relaxed_in": "r²SCAN", "starting_structure": "a calculated one from the Materials Project"}, "values": {"band_gap_eV": 0.0}, "measured": ["Measured: band gap 0 eV (metallic, no gap)."], "ground_state": {"method": "r²SCAN", "program": "dft", "energy_above_hull_meV_per_atom": 0, "band_gap_eV": 0.0, "magnetic_order": "none"}, "run_times": {"this_property": ["HSE06 single point with band energies (5 atoms, 147 k-points, bands at 8 k-points): 72 s on 16 vCPUs (AMD EPYC)."]}}